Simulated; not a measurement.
{"film": "amorphous In–Ga oxide (In:Ga = 1:2)", "defect": "two H in an oxygen vacancy", "method": "Plane-wave PAW DFT in VASP 6.6.1, with the potentials In_d, Ga_d_GW, Zn, O and H, at 450 eV, in a periodic amorphous cell of about 72 metal atoms, made self-consistent at the one k-point (¼, ¼, ¼). Each run begins with a rough one in PBEsol, which in a charged cell gives a BRMIX warning, as it starts from neutral atoms. Every run is a single point at a structure that r²SCAN relaxed in our DFT code, in a cell that a learned potential had quenched. A defect's structure is a minimum from a search about one site. It needn't be the lowest there, nor its charge the stable one. The cell has one defect for about 100 O, and a uniform background cancels any charge. Its O are matched to the perfect film's by the least movement, which also names any vacant site, and a distance from the defect is from the nearest of that site and its H. r²SCAN and LAK are meta-GGAs, and HSE06 is a screened hybrid. A quadrupole coupling, as NMR sees it, is C_Q = eQV_zz/h, where V_zz is the largest principal value in size of the electric field gradient at the nucleus, with the atoms at rest and no spin. η is that tensor's asymmetry, from 0 to 1, and near 1 the sign of C_Q means little. Q is 2.85783 for ²H, −25.58 for ¹⁷O, 772 for ¹¹⁵In, 107 for ⁷¹Ga and 122 for ⁶⁷Zn, in mb (Pyykkö, Mol. Phys. 116, 1328, 2018), the last good to 8%. The cores are frozen, so their polarisation is left out. The atoms described are any H, any hydroxyl's O, the nearest metal to any H on metal and, where electrons are trapped, the nearby metal or pair of metals whose spheres gain most s electrons in r²SCAN. Beside an H, those must also match the metals that hold the electrons in our DFT code. If that leaves no O or no metal, the most changed one is added, which is that within 4 Å whose 1s level the defect moves most, up or down. In, Ga and Zn count as bonded to O within 2.65, 2.35 and 2.5 Å, and to H within 2.45, 2.2 and 2.25, and H to O within 1.3.", "film's_making": "The film is modelled by 8 cubic, periodic and stoichiometric cells of 180 atoms, with no surface and no hydrogen of their own. A learned potential cooled each from a melt, at 10 K/ps from 1,900 to 700 K, at no pressure. r²SCAN relaxed the cells to zero pressure, though a cube keeps a shear stress of about 1 GPa, and aged them: it put a vacancy (neutral, and +2) or a proton at each O, or a hydride beside each metal atom, relaxed, undid that and relaxed again, and kept any form that was over 0.04 eV lower with no O–O or metal–metal bond. A wider search can still find lower ones. A sputtered or ALD film isn't made so, and its structure may differ.", "known_errors": "Against PySCF's r²SCAN with all electrons in 11 small molecules, the gradients at In, Ga and Zn were on average 10 to 12% too small with the usual potentials, and 2 to 4% with semicore ones, which free the next s and p shells. With either they were about 4% too small at O, and 3% too large at H. In four cells of amorphous InGaZnO₄, semicore potentials raised In's by 10%, Ga's by 9% and Zn's by 4%. No value here is corrected for that. In five defects' cells with the usual potentials, a cutoff of 600 eV or four k-points moved an element's in r²SCAN by under 1% on average. No larger cell was tried, and no second code has repeated a film.", "lab_check": "Against seven measured couplings of Zn, Ga and O in crystalline oxides and hydroxides, r²SCAN's median miss was 20%, which misses our bar of 15%, LAK's 20% and HSE06's 18%. r²SCAN's were 20 to 26% too small at three Ga, 43% at the one Zn, and up to 17% too large at three O. With semicore potentials, which we tried afterwards, its median miss was 18%. We found none at In or H, or in a film.", "series": "Quadrupole couplings: pairs of H in oxygen vacancies in amorphous In–Ga oxide (In:Ga = 1:2)", "cell": {"name": "cell 7, site 105", "atoms_with_no_defect": "In24 Ga48 O108", "side_Å": 13.11, "film's_density_g/cm³": 5.82}, "charge": "+2", "hydrogen_is": "one H on metal and a hydroxyl", "metals_about_the_vacant_site_in_the_perfect_film": "Ga3", "atoms_within_4_Å_of_the_defect_or_described_below,_by_their_numbers_in_this_cell,_xyz_in_Å": "the vacant site: -0.21 -0.08 -0.02; H 179: 0.00 0.00 0.00; H 180: 2.70 2.67 -1.15; O 147: 1.84 2.41 -1.52; Ga 68: 1.21 0.89 -0.47; O 141: 4.70 2.01 -0.57; Ga 67: -2.24 0.78 0.60; O 86: -2.27 -1.08 0.66; O 159: 2.82 4.92 -2.08; O 135: 1.19 -0.01 -2.35; Ga 31: 1.01 4.30 -2.36; O 151: -1.60 2.17 -0.46; Ga 57: -1.40 -2.51 -0.15; O 144: 1.06 2.29 1.01; O 87: 2.71 -0.24 -0.04; O 78: -1.34 1.09 2.20; Ga 64: 5.05 1.77 -2.38; Ga 56: 1.92 -1.94 0.83; O 98: 3.77 0.70 -2.98; In 22: 1.99 1.50 -3.71; Ga 42: -0.26 -0.22 2.93; O 142: 1.37 -0.99 2.43; O 165: 0.25 -2.98 0.73; In 13: 2.63 3.48 1.80; O 160: -0.67 -2.50 -1.92; Ga 53: 4.24 0.59 0.61; Ga 29: -0.26 -1.00 -3.03; O 175: 4.45 4.52 0.72; Ga 66: 3.34 5.72 -0.47; O 84: -1.68 0.07 -2.92; O 161: 2.02 5.23 0.83; Ga 49: -0.37 3.28 0.37; O 154: 0.63 3.07 -3.75; O 105: -0.16 4.50 -0.93; O 96: 3.65 1.58 1.99; Ga 28: 5.80 3.31 0.25; O 108: 3.30 3.01 -4.64; O 77: 5.68 3.38 -3.10; In 23: 4.11 4.70 -3.82; O 124: 2.36 -2.65 -0.96; O 129: -1.23 -1.76 3.23; In 20: 3.07 -1.14 -2.24", "nuclei": [{"nucleus": "²H of atom 179", "is": "an H on metal", "neighbours_(and_how_many_O_each_metal_has)": "Ga at 1.57 Å (4 O); nearest O at 2.60 and 2.63 Å", "C_Q_MHz": {"r²SCAN": 0.073, "LAK": 0.076, "HSE06": 0.074}, "η": {"r²SCAN": 0.09, "LAK": 0.09, "HSE06": 0.09}}, {"nucleus": "²H of atom 180", "is": "a hydroxyl's H", "neighbours_(and_how_many_O_each_metal_has)": "nearest O at 0.970 and 2.18 Å; its O has Ga at 1.96 Å (4 O), Ga at 2.23 Å (5 O), In at 2.38 Å (6 O)", "C_Q_MHz": {"r²SCAN": 0.283, "LAK": 0.283, "HSE06": 0.285}, "η": {"r²SCAN": 0.05, "LAK": 0.05, "HSE06": 0.05}}, {"nucleus": "¹⁷O of atom 147", "is": "a hydroxyl's O", "neighbours_(and_how_many_O_each_metal_has)": "Ga at 1.96 Å (4 O), Ga at 2.23 Å (5 O), In at 2.38 Å (6 O); H at 0.970 Å", "from_the_defect_Å": 0.97, "in_the_perfect_film": "Ga at 1.85 Å (5 O), Ga at 1.98 Å (5 O), In at 2.23 Å (6 O)", "moved_from_there_Å": 0.16, "in_the_perfect_film_in_r²SCAN": {"C_Q_MHz": -5.13, "η": 0.67}, "C_Q_MHz": {"r²SCAN": -6.31, "LAK": -6.64, "HSE06": -6.31}, "η": {"r²SCAN": 0.9, "LAK": 0.82, "HSE06": 0.91}}, {"nucleus": "⁷¹Ga of atom 68", "is": "the nearest metal to an H on metal", "neighbours": "O at 1.93, 1.96, 2.04 and 2.08 Å; H at 1.57 Å; nearest metal Ga at 2.98 Å", "from_the_defect_Å": 1.57, "in_the_perfect_film": "O at 1.85, 1.86, 1.98, 2.08 and 2.10 Å; nearest metal Ga at 2.96 Å", "moved_from_there_Å": 0.15, "in_the_perfect_film_in_r²SCAN": {"C_Q_MHz": -28.2, "η": 0.18}, "C_Q_MHz": {"r²SCAN": -28.0, "LAK": -28.1, "HSE06": -28.6}, "η": {"r²SCAN": 0.44, "LAK": 0.44, "HSE06": 0.44}}], "other_atoms_within_4_Å": {"columns": "the atom (and its neighbours), its distance from the defect in Å, C_Q in MHz in the perfect film in r²SCAN, the same here in r²SCAN, LAK and HSE06, and η here in r²SCAN", "rows": ["O 141 (Ga3) 2.18 5.49 4.27 3.94 4.47 0.29", "Ga 67 (4 O, was 5 O) 2.28 15.6 24.8 24.7 25.5 0.36", "O 86 (Ga3) 2.38 6.16 6.85 6.51 7.03 0.22", "O 159 (InGa2) 2.43 6.00 5.91 5.56 6.15 0.55", "O 135 (In2Ga2) 2.63 -1.53 -0.99 -0.88 -1.06 0.70", "Ga 31 (5 O) 2.64 10.2 8.4 8.5 8.7 0.98", "O 151 (InGa2) 2.67 4.17 4.14 3.85 4.29 0.40", "Ga 57 (5 O, was 4 O) 2.71 -15.8 19.5 19.7 20.1 0.63", "O 144 (InGa2) 2.72 4.03 4.51 4.24 4.67 0.28", "O 87 (InGa3) 2.72 3.76 3.60 3.49 3.66 0.46", "O 78 (InGa2) 2.75 5.20 5.33 5.00 5.53 0.36", "Ga 64 (4 O) 2.79 -19.4 -19.5 -19.6 -20.5 0.81", "Ga 56 (5 O) 2.85 -10.7 -10.6 -10.7 -11.0 0.77", "O 98 (In2Ga) 2.89 -4.23 4.56 4.18 4.78 0.93", "In 22 (6 O) 2.90 -233 -231 -229 -242 0.83", "Ga 42 (4 O) 2.95 23.2 22.5 22.5 23.2 0.46", "O 142 (Ga3) 2.96 6.42 6.52 6.18 6.67 0.26", "O 165 (In2Ga2) 3.04 3.93 3.85 3.69 3.96 0.49", "In 13 (6 O) 3.07 340 318 316 335 0.40", "O 160 (InGa3) 3.11 3.30 -3.20 -3.03 -3.30 0.96", "Ga 53 (4 O) 3.13 11.8 -14.8 -14.8 -15.4 0.79", "Ga 29 (4 O) 3.15 -21.6 -20.9 -20.9 -22.1 0.35", "O 175 (In2Ga2) 3.16 2.39 2.28 2.19 -2.35 0.99", "Ga 66 (5 O, was 4 O) 3.19 25.5 18.6 18.8 19.5 0.42", "O 84 (Ga2) 3.26 -6.94 -6.82 -6.26 -7.13 0.46", "O 161 (InGa2) 3.31 5.15 4.67 4.42 4.83 0.26", "Ga 49 (4 O) 3.32 -15.1 -13.3 -13.3 -13.9 0.66", "O 154 (InGa2) 3.34 4.94 5.25 4.83 5.52 0.60", "O 105 (InGa2) 3.40 4.98 5.48 5.05 5.75 0.29", "O 96 (InGa2) 3.46 4.34 4.32 4.01 4.46 0.64", "Ga 28 (4 O) 3.46 -14.9 -16.8 -17.0 -17.8 0.53", "O 108 (In3) 3.55 5.62 5.70 5.31 5.94 0.59", "O 77 (InGa2) 3.63 5.98 6.03 5.69 6.25 0.34", "In 23 (5 O) 3.64 -288 279 276 294 0.98", "O 124 (In3Ga) 3.68 -1.91 1.88 1.71 1.97 0.81", "O 129 (In2Ga2, was In2Ga) 3.80 3.59 -2.32 -2.17 -2.44 0.73", "In 20 (6 O) 3.97 148 152 151 160 0.31"]}, "run_times": ["r²SCAN ground state, with core levels and field gradients, in VASP, 2 runs (180 to 181 atoms): 557 to 566 s each on 16 vCPUs (Intel Xeon).", "LAK ground state, with core levels and field gradients, in VASP (181 atoms): 947 s on 16 vCPUs (AMD EPYC).", "HSE06 ground state, with core levels and field gradients, in VASP (181 atoms): 3,180 s on 16 vCPUs (AMD EPYC)."]}